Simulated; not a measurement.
{"formula": "TiRu3O8", "space_group": "Immm", "property": "shifts of the vibrations at Γ with pressure", "method": {"name": "harmonic modes at Γ, from force constants by displacements in r²SCAN, in cells with 2% less and more volume, with the shape and atoms relaxed, in the same magnetic order", "program": "The DFT code, with our own scripts for the modes and their slopes", "known_error": "In our only test on a metal, Sb, the slope was nearly twice the measured one, while in 14 insulators without moments, half of 62 measured slopes, all under 10 cm⁻¹ per GPa, were met within 0.4."}, "notes": ["A Grüneisen parameter is −d ln ν/d ln V, and a slope is that times the frequency over the bulk modulus, both at zero pressure and 0 K.", "In our tests, two codes' Grüneisen parameters differed by up to 0.15 for lines above 170 cm⁻¹, and mostly by up to 0.4 for those from 90 to 150, and none under 90 was compared. For a line near 90 cm⁻¹ that pressure softens fast, they were −5.9 and −4.4.", "The k-points can move a metal's low modes far: in our tests a denser mesh raised one by half in one metal, and made a large imaginary one real in another.", "The remaining notes are on the crystal's structure and ground state.", "Without a U, r²SCAN can turn an insulating oxide or halide with moments into a metal.", "r²SCAN can give a metal moments that are too large, or that the real one lacks, and can choose the wrong order."], "caution": "Some of these results are doubtful; see the notes after them.", "values": {"highest_mode_slope_cm-1_per_GPa": 4.8, "highest_mode_gruneisen_parameter": 1.68, "least_gruneisen_parameter_of_modes_from_50_cm-1": -6.2, "modes": [{"frequency_cm-1": 137, "symmetry": "B3g", "allowed_in": "Raman", "gruneisen_parameter": -6.2, "slope_cm-1_per_GPa": -3.3, "kinetic_energy_and_motion": "O 100%"}, {"frequency_cm-1": 143, "symmetry": "B1u", "allowed_in": "infrared", "gruneisen_parameter": 2.3, "slope_cm-1_per_GPa": 1.3, "kinetic_energy_and_motion": "Ru 50%, Ti 37%"}, {"frequency_cm-1": 179, "symmetry": "B2u", "allowed_in": "infrared", "gruneisen_parameter": 5.5, "slope_cm-1_per_GPa": 3.9, "kinetic_energy_and_motion": "Ti 80%; stretches Ti–O"}, {"frequency_cm-1": 183, "symmetry": "B1g", "allowed_in": "Raman", "gruneisen_parameter": -0.23, "slope_cm-1_per_GPa": -0.2, "kinetic_energy_and_motion": "Ru 70%, O 30%"}, {"frequency_cm-1": 188, "symmetry": "B3u", "allowed_in": "infrared", "gruneisen_parameter": 1.15, "slope_cm-1_per_GPa": 0.8, "kinetic_energy_and_motion": "Ru 59%, Ti 35%"}, {"frequency_cm-1": 242, "symmetry": "B3u", "allowed_in": "infrared", "gruneisen_parameter": 1.45, "slope_cm-1_per_GPa": 1.4, "kinetic_energy_and_motion": "Ti 47%, Ru 38%, O 15%"}, {"frequency_cm-1": 245, "symmetry": "B2g", "allowed_in": "Raman", "gruneisen_parameter": 1.26, "slope_cm-1_per_GPa": 1.2, "kinetic_energy_and_motion": "Ru 94%"}, {"frequency_cm-1": 253, "symmetry": "B1u", "allowed_in": "infrared", "gruneisen_parameter": 0.69, "slope_cm-1_per_GPa": 0.7, "kinetic_energy_and_motion": "O 88%"}, {"frequency_cm-1": 287, "symmetry": "B2u", "allowed_in": "infrared", "gruneisen_parameter": 1.65, "slope_cm-1_per_GPa": 1.9, "kinetic_energy_and_motion": "Ru 73%, O 27%"}, {"frequency_cm-1": 291, "symmetry": "Au", "allowed_in": "neither Raman nor infrared", "gruneisen_parameter": -0.27, "slope_cm-1_per_GPa": -0.3, "kinetic_energy_and_motion": "O 100%"}, {"frequency_cm-1": 294, "symmetry": "B1g", "allowed_in": "Raman", "gruneisen_parameter": 0.77, "slope_cm-1_per_GPa": 0.9, "kinetic_energy_and_motion": "O 71%, Ru 29%"}, {"frequency_cm-1": 318, "symmetry": "Ag", "allowed_in": "Raman", "gruneisen_parameter": 0.68, "slope_cm-1_per_GPa": 0.8, "kinetic_energy_and_motion": "Ru 87%"}, {"frequency_cm-1": 323, "symmetry": "B2u", "allowed_in": "infrared", "gruneisen_parameter": 0.54, "slope_cm-1_per_GPa": 0.7, "kinetic_energy_and_motion": "O 50%, Ru 40%"}, {"frequency_cm-1": 353, "symmetry": "B1u", "allowed_in": "infrared", "gruneisen_parameter": 1.16, "slope_cm-1_per_GPa": 1.6, "kinetic_energy_and_motion": "Ru 45%, Ti 42%"}, {"frequency_cm-1": 354, "symmetry": "B3g", "allowed_in": "Raman", "gruneisen_parameter": 0.23, "slope_cm-1_per_GPa": 0.3, "kinetic_energy_and_motion": "O 100%"}, {"frequency_cm-1": 404, "symmetry": "B3u", "allowed_in": "infrared", "gruneisen_parameter": 2.05, "slope_cm-1_per_GPa": 3.2, "kinetic_energy_and_motion": "O 78%, Ru 21%; stretches Ru–O and Ti–O"}, {"frequency_cm-1": 407, "symmetry": "B3g", "allowed_in": "Raman", "gruneisen_parameter": 0.48, "slope_cm-1_per_GPa": 0.8, "kinetic_energy_and_motion": "O 100%"}, {"frequency_cm-1": 409, "symmetry": "B1u", "allowed_in": "infrared", "gruneisen_parameter": 0.77, "slope_cm-1_per_GPa": 1.2, "kinetic_energy_and_motion": "O 75%, Ru 23%"}, {"frequency_cm-1": 489, "symmetry": "B2g", "allowed_in": "Raman", "gruneisen_parameter": 1.36, "slope_cm-1_per_GPa": 2.6, "kinetic_energy_and_motion": "O 100%"}, {"frequency_cm-1": 493, "symmetry": "B3u", "allowed_in": "infrared", "gruneisen_parameter": 1.53, "slope_cm-1_per_GPa": 3.0, "kinetic_energy_and_motion": "O 91%; stretches Ru–O"}, {"frequency_cm-1": 493, "symmetry": "B1u", "allowed_in": "infrared", "gruneisen_parameter": 1.33, "slope_cm-1_per_GPa": 2.6, "kinetic_energy_and_motion": "O 98%"}, {"frequency_cm-1": 501, "symmetry": "B1g", "allowed_in": "Raman", "gruneisen_parameter": 1.46, "slope_cm-1_per_GPa": 2.9, "kinetic_energy_and_motion": "O 100%; stretches Ru–O"}, {"frequency_cm-1": 511, "symmetry": "Ag", "allowed_in": "Raman", "gruneisen_parameter": 1.45, "slope_cm-1_per_GPa": 2.9, "kinetic_energy_and_motion": "O 89%; stretches Ru–O and Ti–O"}, {"frequency_cm-1": 523, "symmetry": "B1g", "allowed_in": "Raman", "gruneisen_parameter": 1.32, "slope_cm-1_per_GPa": 2.7, "kinetic_energy_and_motion": "O 99%; stretches Ru–O"}, {"frequency_cm-1": 535, "symmetry": "B2u", "allowed_in": "infrared", "gruneisen_parameter": 1.59, "slope_cm-1_per_GPa": 3.3, "kinetic_energy_and_motion": "O 89%; stretches Ru–O and Ti–O"}, {"frequency_cm-1": 548, "symmetry": "B3u", "allowed_in": "infrared", "gruneisen_parameter": 1.46, "slope_cm-1_per_GPa": 3.1, "kinetic_energy_and_motion": "O 89%; stretches Ru–O"}, {"frequency_cm-1": 584, "symmetry": "B1u", "allowed_in": "infrared", "gruneisen_parameter": 2.33, "slope_cm-1_per_GPa": 5.3, "kinetic_energy_and_motion": "O 87%; stretches Ru–O"}, {"frequency_cm-1": 596, "symmetry": "B2g", "allowed_in": "Raman", "gruneisen_parameter": 2.6, "slope_cm-1_per_GPa": 6.1, "kinetic_energy_and_motion": "O 95%; stretches Ru–O"}, {"frequency_cm-1": 602, "symmetry": "Ag", "allowed_in": "Raman", "gruneisen_parameter": 1.96, "slope_cm-1_per_GPa": 4.6, "kinetic_energy_and_motion": "O 100%; stretches Ru–O"}, {"frequency_cm-1": 667, "symmetry": "B3u", "allowed_in": "infrared", "gruneisen_parameter": 1.99, "slope_cm-1_per_GPa": 5.2, "kinetic_energy_and_motion": "O 94%; stretches Ru–O"}, {"frequency_cm-1": 682, "symmetry": "B2u", "allowed_in": "infrared", "gruneisen_parameter": 2.58, "slope_cm-1_per_GPa": 6.9, "kinetic_energy_and_motion": "O 91%; stretches Ru–O"}, {"frequency_cm-1": 709, "symmetry": "Ag", "allowed_in": "Raman", "gruneisen_parameter": 2.2, "slope_cm-1_per_GPa": 6.1, "kinetic_energy_and_motion": "O 98%; stretches Ru–O"}, {"frequency_cm-1": 735, "symmetry": "Ag", "allowed_in": "Raman", "gruneisen_parameter": 1.68, "slope_cm-1_per_GPa": 4.8, "kinetic_energy_and_motion": "O 100%; stretches Ru–O and Ti–O"}], "bulk_modulus_GPa": 255, "percent_change_of_axes_for_1_percent_of_volume": {"a": 0.3, "b": 0.37, "c": 0.33}}, "structure": {"cell": {"a": 5.901, "b": 6.562, "c": 6.548}, "sites": [["Ti", "2a", 0, 0, 0], ["Ru", "2b", 0, 0.5, 0.5], ["Ru", "4f", 0.2579, 0.5, 0], ["O", "4g", 0, 0.3082, 0], ["O", "4h", 0, 0.2101, 0.5], ["O", "8m", 0.2402, 0, 0.2002]], "relaxed_in": "r²SCAN", "starting_structure": "an ordered model of a disordered alloy, made by putting other elements into a structure from the Materials Project or the Crystallography Open Database and relaxing it with the learned potential PET-OMat"}, "ground_state": {"method": "r²SCAN", "program": "dft", "energy_above_hull_meV_per_atom": 43, "magnetic_order": "antiferromagnetic", "kind_of_order_is_decided_in_this_method": false}, "notes_on_the_results": {"notes": ["If it's really a metal, free electrons largely hide the infrared lines.", "A separate calculation of its harmonic spectrum, by frozen waves, found no imaginary mode at its own wavevectors.", "The remaining notes are on the crystal's structure and ground state.", "The magnetic order is undecided, since the lowest states are too close to rank with confidence.", "The ground state leaves out spin–orbit coupling, which is strong on Ru, and can change or remove the moments, and with them the order and any gap."]}, "run_times": {"this_property": ["r²SCAN relaxation in a fixed cell, 6 runs (24 atoms, 360 k-points, spin-polarised): from 24 s (1 step) to 44 s (4 steps) on 16 vCPUs (AMD EPYC), summing to 3.6 min.", "r²SCAN finite-difference Γ-point phonons with their ground state, 3 runs (24 atoms, 360 k-points, spin-polarised): 45 to 52 min each on 16 vCPUs (AMD EPYC), summing to 2.4 h.", "Together these used 40 vCPU-hours."]}}